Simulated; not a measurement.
{"step": "CH3CH2OH* → CH3CHOH* + H*", "covered_by": "(Cp)*, 3 in the cell, or 1.9 a nm²", "abbreviations": {"Cp": "cyclopentadienyl, C5H5"}, "face": "Ru(0001)", "about": "Part of a network of reactions for the thermal atomic layer deposition of Ru on itself. The slab was cut from the crystal at rev-vdW-DF2's lattice (a = 2.711, c = 4.276 Å), and is 6.4 Å thick, with its lowest 50% of atoms held. In rev-vdW-DF2's tests of this slab with Cl, CO and an adatom, a finer k-mesh than the energies' moved an energy of adsorption by up to 0.01 eV (0.5%), a wider cell (where the site was the same) by 0.01 eV (0.6%), and more held layers by 0.07 eV (3.3%), where the percentages are of those energies' mean size.", "method": "Plane-wave PAW DFT in our DFT code. rev-vdW-DF2 made the structures and vibrations, from starts that learned potentials proposed, and r²SCAN+rVV10, optB88-vdW and RPBE are single points on those structures. optB88-vdW is close kin to rev-vdW-DF2, so their agreement shows little. RPBE has no dispersion, so it binds large fragments too weakly, to the slab and to each other. A star marks what is adsorbed. Energies are electronic, with no zero-point energy unless they say so. PET-MAD ran with D3 dispersion. The slab is Ru100, with its lowest 50 atoms held, in a cell of 1.59 nm² by 25 Å, with a dipole correction. Its k-mesh is 2×2 shifted for structures and 3×3 shifted for energies, which are extrapolated from a Gaussian smearing of 0.2 eV. Each energy had a search for lower electronic states. rev-vdW-DF2's also tested for a magnet, and the other methods have spin only where it found one. In a bond or a structure the slab's atoms are marked (s) and the layer's (l), and z is from the slab's highest atom under the layer alone. Atoms count as bonded within 1.22 times the sum of their covalent radii plus 0.1 Å, and hollows of different stacking aren't told apart. Wavenumbers are with the slab held still, so by the reduced mass the stretch of a bond to one of its atoms is too low, by up to about half where that atom is much the lighter. The layer is held still too, so the stretch of a heavy atom's bond to one of its light atoms can be several times too low. The layer's copies are spectators, and whatever the equation names is added to them. Every structure has that same count, which stay whole on the slab but are arranged anew, and its energy is taken against the layer alone, as its own search arranged it, which needn't be the lowest way. What is added can squeeze the spectators into the rest of a small cell, which can cost more than on a wide face at this coverage. Only a metal atom that is added, bare or in a complex, may bond to spectators, and not if one of its ligands is their like. Any other bond to one counts as another species, and so as another step. Whether such a layer would form, or last at a process's temperature, isn't tested here. Each reactant and product is at its lowest found, in a cell of its own with the whole layer.", "the_layer_alone_in_rev-vdW-DF2": {"copies_by_their_bonds": {"C to 1 Ru (×5)": 3}}, "search": "The learned potential PET-MAD began 18 scans and 40 guesses with the bonds half made, tried tops in 112 further arrangements of the spectators, and refined the lowest. DFT tried 3 of its lowest paths, and a lower one may exist. Moves between sites, of the spectators too, are taken to be faster than the step.", "known_errors": ["Against 15 barriers of small molecules on Ru, Rh, Ir and NiAl, derived from measurements (three are those of functionals that match molecular beams, one of them RPBE), the mean absolute error was 0.41 eV (46% of the mean size) in rev-vdW-DF2, 0.50 (55%) in r²SCAN+rVV10, 0.35 (39%) in optB88-vdW and 0.16 (18%) in RPBE. On average rev-vdW-DF2 put the 7 from the gas 0.56 eV (77%) too low, the 5 splittings on the surface 0.29 eV (31%) too low and the 3 recombinations 0.28 eV (22%) too high. In rev-vdW-DF2, 29 differences between them of over 0.2 eV (0.87 on average) were 58% off, and 86% had the right sign. So rev-vdW-DF2 missed our pass mark (0.2 eV and 25%, with differences under 50% off and 85% right in sign). RPBE met it. Trends between faces are barely tested. No measured case had a halogen, a precursor or a large ligand, or was on Mo or a silicide.", "That check is of clean faces. Among spectators only two values were checked, water's binding among O on Ru and CO's barrier to burning among O on Rh (with 0.44 of a layer, against the measured 0.5), and the mean absolute error was 0.18 eV (20% of the mean size) in rev-vdW-DF2, 0.33 (37%) in r²SCAN+rVV10, 0.18 (21%) in optB88-vdW and 0.27 (30%) in RPBE. These are too few for a pass.", "A lower arrangement may exist. A fragment that is no step's reactant has seldom had such a start.", "Of 161 random states and tops on covered faces, a search twice as long from another seed found one lower by over 0.1 eV for 29 (18%), by 1.12 eV at most, and only a higher one for 25. It found one for 1 of the 2 that had none.", "In 14 random cases with no spin in the narrower cells, VASP's r²SCAN+rVV10 gave the saddles' heights over their two ends within 0.008 eV of this program's on average (1.0% of their mean size), and 0.04 eV at worst."], "outcome": "The top is a saddle that was converged on DFT's forces, with a negative curvature along its mode. DFT relaxations from its two sides gave the structures before and after it. Those could stop at 0.05 eV/Å, so either may be a shelf and no true minimum.", "top_above_the_reactants_eV": {"covered": {"rev-vdW-DF2": 0.71, "r²SCAN+rVV10": 0.71, "optB88-vdW": 0.83, "RPBE": 0.89, "range": "0.18 eV, 23% of their mean size (0.12 eV without RPBE)"}, "clean": {"rev-vdW-DF2": 0.63, "r²SCAN+rVV10": 0.63, "optB88-vdW": 0.75, "RPBE": 0.83}}, "top_above_the_free_molecule_eV": {"covered": {"rev-vdW-DF2": 0.03, "r²SCAN+rVV10": -0.13, "optB88-vdW": 0.08, "RPBE": 1.22, "range": "1.35 eV, 370% of their mean size (0.21 eV without RPBE)", "signs": "differ"}, "clean": {"rev-vdW-DF2": -0.2, "r²SCAN+rVV10": -0.39, "optB88-vdW": -0.12, "RPBE": 0.8}}, "top_above_the_products_eV": {"covered": {"rev-vdW-DF2": 0.83, "r²SCAN+rVV10": 0.89, "optB88-vdW": 0.86, "RPBE": 0.79, "range": "0.10 eV, 12% of their mean size (0.06 eV without RPBE)"}, "clean": {"rev-vdW-DF2": 0.86, "r²SCAN+rVV10": 0.94, "optB88-vdW": 0.82, "RPBE": 0.73}}, "reaction_energy_eV": {"covered": {"rev-vdW-DF2": -0.12, "r²SCAN+rVV10": -0.17, "optB88-vdW": -0.03, "RPBE": 0.11, "range": "0.28 eV, 260% of their mean size (0.14 eV without RPBE)", "signs": "differ, but only by RPBE's"}, "clean": {"rev-vdW-DF2": -0.22, "r²SCAN+rVV10": -0.31, "optB88-vdW": -0.07, "RPBE": 0.09}}, "rise_of_the_top_from_the_clean_face_eV": {"rev-vdW-DF2": 0.23, "r²SCAN+rVV10": 0.25, "optB88-vdW": 0.21, "RPBE": 0.42, "range": "0.21 eV, 76% of their mean size (0.04 eV without RPBE)", "signs": "agree"}, "rates": {"about": "By transition-state theory, at kT/h over the highest in free energy of the top and the two sides, with no tunnelling, diffusion or count of equivalent paths. Where two fragments meet, a constant is per site, and is to be multiplied by both coverages. The adsorbate's atoms vibrate harmonically on a rigid slab, with imaginary modes and those under 50 cm⁻¹ raised to that, which understates the entropy of what is loosely bound. They leave out the layer's own vibrations and the entropy of its arrangements.", "°C": [200, 300, 400], "forward": {"rev-vdW-DF2_zero_point_change_to_the_top_eV": -0.17, "rev-vdW-DF2_prefactor_over_the_top_at_300_°C_per_s": "1.7e+12", "log10_rate_constant_per_s": {"rev-vdW-DF2": [6.5, 7.5, 8.3], "r²SCAN+rVV10": [6.4, 7.5, 8.2], "optB88-vdW": [5.1, 6.4, 7.3], "RPBE": [4.5, 5.9, 6.9], "range": [2.0, 1.6, 1.4], "range_without_RPBE": [1.4, 1.1, 1.0]}}, "backward": {"rev-vdW-DF2_zero_point_change_to_the_top_eV": -0.01, "rev-vdW-DF2_prefactor_over_the_top_at_300_°C_per_s": "1.2e+13", "log10_rate_constant_per_s": {"rev-vdW-DF2": [4.3, 5.9, 7.0], "r²SCAN+rVV10": [3.7, 5.4, 6.6], "optB88-vdW": [4.0, 5.6, 6.8], "RPBE": [4.8, 6.3, 7.3], "range": [1.1, 0.9, 0.7], "range_without_RPBE": [0.6, 0.5, 0.4]}}, "from_the_gas": {"about": "Of an ideal gas that is trapped at every collision, and then either leaves or takes this step, on 15 sites a nm². It assumes a free way to where the path begins, which may be a ready hole in the layer, so the real chance may be orders of magnitude lower.", "collisions_per_site_and_s_at_10_Pa": [12000.0, 11000.0, 10000.0], "log10_chance_per_collision_if_the_way_in_is_free": {"rev-vdW-DF2": [-3.5, -3.6, -3.6], "r²SCAN+rVV10": [-1.8, -2.2, -2.4], "optB88-vdW": [-4.1, -4.1, -4.0], "RPBE": [-16.2, -14.0, -12.5], "range": [14.4, 11.8, 10.1], "range_without_RPBE": [2.3, 1.9, 1.6]}}}, "in_rev-vdW-DF2": {"apart": {"CH3CH2OH*": "O to 1 Ru", "CH3CHOH*": "C to 1 Ru; O to 1 Ru", "H*": "H to 3 Ru"}, "along_the_path": {"before": {"eV_against_the_top_on_the_structures_mesh": -0.69, "parting_C5–H6_Å": 1.11, "bonded": "O to 1 Ru"}, "top": {"eV_against_the_top_on_the_structures_mesh": 0.0, "parting_C5–H6_Å": 1.49, "bonded": "C to 1 Ru; H to 1 Ru; O to 1 Ru"}, "after": {"eV_against_the_top_on_the_structures_mesh": -0.75, "parting_C5–H6_Å": 2.57, "bonded": "C to 1 Ru; H to 3 Ru; O to 1 Ru"}}, "at_the_top": {"bonds_to_the_slab_Å": {"C5–Ru(s)": [2.35], "H6–Ru(s)": [1.72], "O8–Ru(s)": [2.35]}, "own_bonds_Å": {"C1–H2": 1.1, "C1–H3": 1.1, "C1–H4": 1.1, "C1–C5": 1.52, "C5–H7": 1.1, "C5–O8": 1.45, "O8–H9": 0.99}, "bader_charge_e": -0.18, "bader_charges_e": {"C1": 0.03, "H2": 0.01, "H3": 0.01, "H4": 0.01, "C5": 0.29, "H6": -0.05, "H7": 0.04, "O8": -1.05, "H9": 0.53}, "work_function_eV": {"the_layer_alone": 3.97, "with_it": 3.79}, "wavenumbers_cm-1": "946i 83 103 139 209 230 250 380 455 541 612 802 896 1008 1039 1068 1225 1324 1347 1419 1432 1711 2922 2982 3005 3009 3250", "to_the_nearest_spectators_Å": ["H7–H(l) 2.12", "O8–H(l) 2.54", "H7–H(l) 3.66"], "structure_Å": "C1 0.00 0.00 3.40; H2 1.03 -0.39 3.34; H3 -0.68 -0.86 3.40; H4 -0.12 0.55 4.34; C5 -0.32 0.90 2.22; H6 0.33 -0.04 1.25; H7 -1.34 1.29 2.28; O8 0.53 2.06 2.18; H9 1.47 1.73 2.10; Ru(s) -0.75 0.35 -0.03; Ru(s) 0.56 2.68 -0.09; H(l) -3.44 1.41 2.57; H(l) 1.39 4.42 2.51; H(l) -4.10 3.70 2.48"}}, "notes": ["Some of the clean face's values are from a cell of another width.", "In RPBE the reactant lies above the free molecule at this structure, so barriers and rates from that state mean little there."], "doubts": ["The barrier to getting through the layer from the gas has no estimate here, and may be what limits this step."], "run_times": ["a search for a fragment's layers with the learned potential PET-MAD (180 atoms): 3,117 s on 16 vCPUs (AMD EPYC).", "anneals by molecular dynamics, and relaxations with a learned potential, and not DFT (130 atoms): 112 s on one shared H100.", "relaxations with a learned potential, and not DFT (130 atoms): 1 s on one shared H100.", "rev-vdW-DF2 relaxation of a slab in our DFT code, 4 runs (130 atoms): 353 to 556 s each on 16 vCPUs (AMD EPYC).", "rev-vdW-DF2 single point on a slab in our DFT code, with a search for lower electronic states, 3 runs (130 to 139 atoms): 96 to 892 s each on 16 vCPUs (AMD EPYC).", "a search for a fragment's poses with the learned potential PET-MAD (109 atoms): 677 s on 16 vCPUs (AMD EPYC).", "a search for a step's saddles with the learned potential PET-MAD, 2 runs (109 to 139 atoms): 2,238 to 2,809 s each on 16 vCPUs (AMD EPYC, Intel Xeon).", "a search for a fragment's poses among spectators with the learned potential PET-MAD (139 atoms): 700 s on 16 vCPUs (AMD EPYC).", "rev-vdW-DF2 search for a saddle and its ends in our DFT code, with the learned potential PET-MAD choosing the steps (139 atoms): 2,998 s on 16 vCPUs (Intel Xeon).", "r²SCAN+rVV10 single point on a slab in our DFT code, with a search for lower electronic states, 2 runs (130 to 139 atoms): 556 to 729 s each on 16 vCPUs (Intel Xeon).", "optB88-vdW single point on a slab in our DFT code, with a search for lower electronic states, 2 runs (130 to 139 atoms): 99 to 114 s each on 16 vCPUs (AMD EPYC).", "RPBE single point on a slab in our DFT code, with a search for lower electronic states, 2 runs (130 to 139 atoms): 92 to 519 s each on 16 vCPUs (AMD EPYC, Intel Xeon).", "rev-vdW-DF2 force constants of an adsorbate by finite differences in our DFT code, 2 runs (139 atoms): 1,203 to 2,729 s each on 16 vCPUs (AMD EPYC, Intel Xeon)."]}